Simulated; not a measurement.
{"formula": "V3Si2O5(OH)4", "space_group": "P31m", "property": "magnetic ground state among collinear orders", "method": {"name": "r²SCAN+U+rVV10 (U = 1 eV on V)", "program": "dft", "known_error": "On oxides and halides with a U in our tests, it told rightly whether a magnet has a net moment or is an antiferromagnet in 158 of 184, missed measured ordered moments by 0.3 μB on average, and gave an order to 10 of 11 that really have none. Its competing phases and elements may have used any of our builds. Put on one zero, their energies agreed within 0.13 meV per atom in nine of ten, but about one magnetic run in fifty ended in another state."}, "notes": ["The moments are spins alone, and a site's is that within a sphere whose radius is about 0.4 of its atom's shortest bond.", "In our tests on oxides, the gap in r²SCAN with a U missed measured ones by 0.5 eV on average, and was about as often too wide as too narrow."], "caution": "Some of these results are doubtful; see the notes after them.", "values": {"magnetic_order": "antiferromagnetic", "kind_of_order_is_decided_in_this_method": false, "net_moment_μB_per_formula_unit": 0.0, "site_moments_μB": {"V": [2.18, -2.18]}, "list_of_orders": [{"order": "spins opposed in 2/3 of the V–V pairs at 3.12 Å, none at 5.40 Å and all at 7.29 Å", "energy_meV_per_magnetic_atom": -115}, {"order": "spins opposed in 2/3 of the V–V pairs at 3.12 Å, none at 5.40 Å and none at 7.29 Å", "energy_meV_per_magnetic_atom": -115}, {"order": "the ground state's order (spins opposed in 2/3 of the V–V pairs at 3.12 Å, 2/3 at 5.40 Å and none at 7.29 Å)", "energy_meV_per_magnetic_atom": -114}, {"order": "spins opposed in 4/9 of the V–V pairs at 3.12 Å, 2/3 at 5.40 Å and none at 7.29 Å", "energy_meV_per_magnetic_atom": -78}, {"order": "parallel spins", "energy_meV_per_magnetic_atom": 0}]}, "structure": {"cell": {"a": 5.339, "c": 7.365}, "sites": [["V", "3c", 0.3324, 0, 0], ["H", "1a", 0, 0, 0.2909], ["H", "3c", 0.657, 0, 0.7213], ["Si", "2b", "1/3", "2/3", 0.3826], ["O", "1a", 0, 0, 0.1603], ["O", "2b", "1/3", "2/3", 0.166], ["O", "3c", 0.5117, 0, 0.4626], ["O", "3c", 0.6664, 0, 0.8519]], "relaxed_in": "r²SCAN+U+rVV10 (U = 1 eV on V)", "starting_structure": "a calculated one from the Open Quantum Materials Database"}, "ground_state": {"method": "r²SCAN+U+rVV10", "program": "dft", "energy_above_hull_meV_per_atom": 42}, "notes_on_the_results": {"notes": ["By their coarse meshes of k-points, the list's energies can be several meV off.", "The magnetic order is undecided, since the lowest states are too close to rank with confidence. One of them has a net moment of 3.0 μB per formula unit, and the values are for another. Spins are opposed in 2/3 of the V–V pairs at 3.08 Å. The spins form alternating (110) layers, 2.7 Å apart.", "This is the lowest state found from nine collinear starts. The list's distances and energies, per V, are from rougher runs with fewer k-points, on the structure relaxed from parallel spins. With the two compared states relaxed and with the full k-points, this state lies 136 meV per V below parallel spins. The order that is lowest in the list has no final run to set against this one, so the pattern of the opposed spins is in doubt. The list leaves out further states, from −77 up.", "By our own fit to the orders' energies, the V–V pairs at 3.12 Å favour opposed spins, yet this order has 1/3 of them parallel. So a non-collinear order, which this search leaves out, is likely to be lower on the undistorted crystal, although this order's distortion can make up for that.", "In its magnetic order, a distortion strains the crystal by up to 1.8% and shifts atoms by up to 0.02 Å, which is averaged out in the structure that is given."]}}